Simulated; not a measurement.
{"film": "amorphous In–Ga–Zn oxide (In:Ga:Zn = 2:1:2)", "defect": "two H in an oxygen vacancy", "method": "Plane-wave PAW DFT in VASP 6.6.1, with the potentials In_d, Ga_d_GW, Zn, O and H, at 450 eV, in a periodic amorphous cell of about 72 metal atoms, made self-consistent at the one k-point (¼, ¼, ¼). Each run begins with a rough one in PBEsol, which in a charged cell gives a BRMIX warning, as it starts from neutral atoms. Every run is a single point at a structure that r²SCAN relaxed in our DFT code, in a cell that a learned potential had quenched. A defect's structure is a minimum from a search about one site. It needn't be the lowest there, nor its charge the stable one. The cell has one defect for about 100 O, and a uniform background cancels any charge. Its O are matched to the perfect film's by the least movement, which also names any vacant site, and a distance from the defect is from the nearest of that site and its H. r²SCAN and LAK are meta-GGAs, and HSE06 is a screened hybrid. A shift is a core electron's binding energy, as XPS sees it, less its element's mean in the perfect cell. An initial-state shift has no hole, and is that of the depth of r²SCAN's 1s level, for the metals too. A shift with the hole comes from the cost in total energy of taking an electron from one atom's O 1s, In 3d, Ga 2p or Zn 2p shell and out of the cell, while the valence electrons relax, without spin, and the atoms and the other core electrons are held. That cost less the 1s level's depth is set against its mean over eight O, or two atoms of that metal, drawn at random from the perfect cell, and the difference is added to the initial-state shift. A defect's cell is aligned with the perfect one on the levels of the half of the atoms that lie furthest from the defect. The atoms described are any hydroxyl's O, the nearest metal to any H on metal and, where electrons are trapped, the nearby metal or pair of metals whose spheres gain most s electrons in r²SCAN. Beside an H, those must also match the metals that hold the electrons in our DFT code. If that leaves no O or no metal, the most changed one is added, which is that within 4 Å whose 1s level the defect moves most, up or down. In, Ga and Zn count as bonded to O within 2.65, 2.35 and 2.5 Å, and to H within 2.45, 2.2 and 2.25, and H to O within 1.3.", "film's_making": "The film is modelled by 7 cubic, periodic and stoichiometric cells of 161 atoms, with no surface and no hydrogen of their own. A learned potential cooled each from a melt, at 10 K/ps from 1,900 to 700 K, at no pressure. 1 more of this film's cells was dropped for beginning to crystallise. r²SCAN relaxed the cells to zero pressure, though a cube keeps a shear stress of about 1 GPa, and aged them: it put a vacancy (neutral, and +2) or a proton at each O, or a hydride beside each metal atom, relaxed, undid that and relaxed again, and kept any form that was over 0.04 eV lower with no O–O or metal–metal bond. A wider search can still find lower ones. A sputtered or ALD film isn't made so, and its structure may differ.", "known_errors": "An initial-state shift can have the wrong sign beside a defect: in our first 450 or so defects, r²SCAN's hole added 0.4 to 1.0 eV at a hydroxyl, and took 0.3 to 1.0 eV from a metal with trapped electrons, 0.2 ± 0.1 from a hydride's metal and 0.1 ± 0.2 from an O beside a vacancy. Beside a charged defect that was alone, with no free carriers, the shifts would be roughly 0.2 eV higher for each positive charge and lower for each negative one, which can be 100% of them, and that isn't added. The few drawn atoms leave the zero of the shifts with a hole unsure by about 0.04 eV, or 8% of a shift of 0.5 eV. In five defects' cells, a cutoff of 600 eV or four k-points moved r²SCAN's shifts by at most 0.01 eV, or 2% of their mean size. Between gases, such shifts were within about 5% of those of PySCF with all electrons, though each metal had only two or three gases. No larger cell was tried, and no second code has repeated a film.", "lab_check": "Against hydroxyls' measured O 1s shifts in eight crystalline hydroxides and oxyhydroxides, r²SCAN's were 14% (0.16 eV) off on average, mostly too small, which passes our bar of 25%. LAK's and HSE06's were 12% off. In amorphous InGaZnO₄, ZnGa₂O₄ and ZnAl₂O₄, seven separations of O 1s from a metal's line, less the same in that metal's own oxide, were 92% (0.23 eV) off in r²SCAN, which misses that bar, though the sources themselves scatter by 0.1 to 0.3 eV. The shifts of metal–metal bonds in GaSe and InSe had the right sign and were 33% too small, but are too few for a test. No shift at a vacancy or a hydride was checked.", "series": "XPS shifts: pairs of H in oxygen vacancies in amorphous In–Ga–Zn oxide (In:Ga:Zn = 2:1:2)", "cell": {"name": "cell 5, site 157", "atoms_with_no_defect": "In28 Ga14 Zn28 O91", "side_Å": 12.76, "film's_density_g/cm³": 6.03}, "charge": "+2", "hydrogen_is": "one H on metal and a hydroxyl", "metals_about_the_vacant_site_in_the_perfect_film": "InGaZn", "atoms_within_4_Å_of_the_defect_or_described_below,_by_their_numbers_in_this_cell,_xyz_in_Å": "the vacant site: -0.05 0.15 0.23; H 160: 0.00 0.00 0.00; H 161: -3.08 0.26 0.33; O 76: -3.61 -0.35 0.90; Ga 32: -0.73 0.59 -1.29; O 137: -2.23 1.45 -0.65; In 12: 1.19 -1.79 0.33; Ga 39: -3.07 0.10 2.68; Zn 47: 2.04 1.15 0.82; In 11: -5.64 -0.03 0.26; O 153: -2.94 1.92 2.43; Zn 42: -2.09 2.75 0.84; O 103: 1.02 -1.88 -1.73; O 78: 1.18 1.01 2.55; Ga 40: -3.41 1.99 -2.01; O 151: -1.66 -0.77 -2.30; O 143: -5.00 2.04 -1.06; O 106: 1.95 2.14 -0.81; O 107: 2.89 -0.63 0.51; O 97: -0.06 1.32 -2.81; Zn 45: -3.68 -0.99 -2.45; O 98: -1.81 -1.29 2.76; O 138: 0.47 -2.33 2.14; O 104: -5.28 -1.24 -1.42; Ga 35: -0.76 -2.36 -2.04; O 102: -0.22 3.22 1.18; In 9: 0.30 -0.63 3.40; O 74: -1.42 -3.04 -0.47; In 13: -2.31 -2.97 1.54; O 149: -6.08 1.43 1.97; O 118: -3.58 0.77 -3.38; O 90: -4.39 -3.24 1.62", "atoms": [{"line": "O 1s of atom 76", "is": "a hydroxyl's O", "neighbours_(and_how_many_O_each_metal_has)": "Ga at 1.92 Å (4 O), In at 2.15 Å (6 O); H at 0.989 Å", "from_the_defect_Å": 0.99, "in_the_perfect_film": "Ga at 1.84 Å (4 O), In at 2.08 Å (5 O), In at 2.25 Å (5 O)", "moved_from_there_Å": 0.4, "initial-state_shift_in_r²SCAN_eV": 0.91, "of_which_the_change_from_the_perfect_film_eV": 1.16, "shift_with_the_hole_eV": {"r²SCAN": 1.67, "LAK": 1.82, "HSE06": 1.72}}, {"line": "Ga 2p of atom 32", "is": "the nearest metal to an H on metal", "neighbours": "O at 1.81, 1.84 and 1.93 Å; H at 1.60 Å; nearest metal Ga at 3.05 Å", "from_the_defect_Å": 1.6, "in_the_perfect_film": "O at 1.80, 1.83, 1.83 and 1.90 Å; nearest metal Zn at 2.95 Å", "moved_from_there_Å": 0.13, "initial-state_shift_in_r²SCAN_eV": 0.67, "of_which_the_change_from_the_perfect_film_eV": 0.61, "shift_with_the_hole_eV": {"r²SCAN": 0.54, "LAK": 0.55, "HSE06": 0.55}}], "other_atoms_within_4_Å": {"columns": "the atom (and its neighbours), its distance from the defect in Å, its initial-state shift in r²SCAN, and the change in that from the perfect film, in eV", "rows": ["O 137 (Ga2Zn) 1.76 0.59 0.18", "In 12 (4 O and 1 H, was 5 O) 2.17 0.61 0.82", "Ga 39 (4 O) 2.35 0.35 0.41", "Zn 47 (4 O) 2.39 -0.22 -0.11", "In 11 (6 O, was 5 O) 2.57 -0.28 0.13", "O 153 (InGaZn) 2.68 0.27 -0.10", "Zn 42 (4 O) 2.72 0.03 -0.19", "O 103 (In2GaZn) 2.76 0.71 0.04", "O 78 (In2Zn) 2.76 -0.07 -0.18", "Ga 40 (4 O) 2.93 -0.06 0.14", "O 151 (InGa2Zn) 2.93 0.85 0.01", "O 143 (InGaZn2, was GaZn2) 2.96 0.22 0.29", "O 106 (InGaZn) 3.00 -0.50 -0.29", "O 107 (In2Zn2, was In2Zn) 3.00 0.05 0.68", "O 97 (In2Ga) 3.10 0.15 0.17", "Zn 45 (4 O) 3.11 0.17 0.05", "O 98 (In3Ga) 3.15 0.49 0.47", "O 138 (In3) 3.17 0.39 0.72", "O 104 (InGaZn) 3.19 0.00 0.14", "Ga 35 (4 O) 3.21 0.41 0.09", "O 102 (GaZn2, was GaZn3) 3.22 -0.16 -0.68", "In 9 (5 O) 3.29 -0.12 0.08", "O 74 (In2Ga) 3.39 0.73 0.39", "In 13 (4 O, was 5 O) 3.54 0.92 0.49", "O 149 (In2Zn2) 3.61 0.15 0.11", "O 118 (InGaZn2, was GaZn2) 3.77 0.19 0.03", "O 90 (In2Ga) 3.95 -0.19 0.16"]}, "initial-state_shifts_in_r²SCAN_of_the_cell's_89_O_other_than_a_hydroxyl's": {"mean_change_from_the_perfect_film_of_the_17_within_4_Å_eV": 0.13, "greatest_eV": {"here": 1.12, "at_the_same_sites_in_the_perfect_film": 1.16}, "number_over_+0.8_eV": {"here": 3, "at_the_same_sites_in_the_perfect_film": 4}}, "rough_addition_to_the_shifts_beside_the_defect_if_it_were_alone,_with_no_background_or_free_carriers,_as_a_point_charge_in_the_film's_calculated_static_permittivity_eV": 0.4, "mean_seconds_for_one_hole_on_16_vCPUs,_with_the_last_two_starting_from_r²SCAN's_orbitals": {"the start in PBEsol": 226, "r²SCAN": 365, "LAK": 478, "HSE06": 2396}, "run_times": ["r²SCAN ground state, with core levels and field gradients, in VASP, 2 runs (161 to 162 atoms): 564 to 671 s each on 16 vCPUs (AMD EPYC).", "single points with a core hole in r²SCAN, then LAK, then HSE06, in VASP, 2 runs (162 atoms): 3,436 to 3,500 s each on 16 vCPUs (AMD EPYC, Intel Xeon).", "LAK ground state, with core levels and field gradients, in VASP (162 atoms): 851 s on 16 vCPUs (AMD EPYC).", "HSE06 ground state, with core levels and field gradients, in VASP (162 atoms): 3,153 s on 16 vCPUs (AMD EPYC)."]}